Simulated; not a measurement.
{"formula": "C8H24O4P2S", "space_group": "P4_2/nmc", "property": "electric field gradients and quadrupole couplings", "method": {"name": "r²SCAN+rVV10", "program": "dft", "known_error": "In our tests on 74 crystals, 83 quadrupole couplings of various elements lay typically 10% from the measured ones, and within 25% four times in five, though small ones can be far off."}, "notes": ["The gradients are for atoms at rest. Vzz is the tensor's principal value of largest size. A coupling is the size of eQVzz/h, for the isotope's tabulated quadrupole moment Q (Stone, IAEA, INDC(NDS)-0833, 2021). A site's number counts its element's sites in the structure's order.", "Our tests had no ²H. Where water or a CH₃, NH₃ or NH₄ group turns, a measured coupling is an average, and can be far smaller.", "The remaining notes are on the crystal's structure and ground state.", "In a crystal of molecules, the gap in r²SCAN+rVV10 was typically 35 to 45% narrower than by G₀W₀ in our tests."], "values": {"sites": {"C1": {"Vzz_1e21_V_per_m2": 1.12, "asymmetry": 0.66}, "C2": {"Vzz_1e21_V_per_m2": 1.26, "asymmetry": 0.06}, "H1": {"Vzz_1e21_V_per_m2": 2.86, "asymmetry": 0.06, "isotope": "2H", "quadrupole_coupling_size_MHz": 0.198, "highest_NQR_line_MHz": 0.151}, "H2": {"Vzz_1e21_V_per_m2": 2.62, "asymmetry": 0.03, "isotope": "2H", "quadrupole_coupling_size_MHz": 0.181, "highest_NQR_line_MHz": 0.137}, "H3": {"Vzz_1e21_V_per_m2": 2.87, "asymmetry": 0.04, "isotope": "2H", "quadrupole_coupling_size_MHz": 0.198, "highest_NQR_line_MHz": 0.151}, "H4": {"Vzz_1e21_V_per_m2": 2.66, "asymmetry": 0.03, "isotope": "2H", "quadrupole_coupling_size_MHz": 0.184, "highest_NQR_line_MHz": 0.139}, "P": {"Vzz_1e21_V_per_m2": 0.37, "asymmetry": 0.48}, "O": {"Vzz_1e21_V_per_m2": 13.5, "asymmetry": 0.01, "Vzz_axis": "towards a neighbouring S", "isotope": "17O", "quadrupole_coupling_size_MHz": 8.37, "highest_NQR_line_MHz": 2.51}, "S": {"Vzz_1e21_V_per_m2": -0.025, "asymmetry": 0.0, "isotope": "33S", "quadrupole_coupling_size_MHz": 0.042, "highest_NQR_line_MHz": 0.021}}}, "structure": {"origin_choice": 2, "cell": {"a": 7.274, "c": 12.026}, "sites": [["C", "8g", 0.25, 0.0579, 0.501], ["C", "8g", 0.25, 0.0483, 0.8233], ["H", "8g", 0.25, 0.0922, 0.7369], ["H", "8g", 0.25, 0.5718, 0.4553], ["H", "16h", 0.0312, 0.6264, 0.6605], ["H", "16h", 0.0731, 0.1277, 0.0532], ["P", "4d", 0.25, 0.25, 0.409], ["O", "8g", 0.25, 0.5824, 0.1784], ["S", "2a", 0.75, 0.25, 0.75]], "relaxed_in": "r²SCAN+rVV10", "starting_structure": "a measured one from the Crystallography Open Database"}, "ground_state": {"method": "r²SCAN+rVV10", "program": "dft", "energy_above_hull_meV_per_atom": 119, "magnetic_order": "none"}, "notes_on_the_results": {"notes": ["Among the atoms of O, Vzz lies along 4 different directions.", "By Löwdin's projections, O's p orbital along the axis of Vzz holds 1.47 electrons, and the two across it 1.81 each on average. These counts move charge from anions to cations, so they compare only between sites with like neighbours, and to about 0.03 electron. In our tests such counts followed large changes of a gradient, but not always those of about 10%.", "The remaining notes are on the crystal's structure and ground state.", "Its volume ends 6% smaller than in the measured structure from which it began. The calculation leaves out thermal and zero-point expansion."]}, "run_times": {"this_property": ["r²SCAN+rVV10 single point with electric field gradients (78 atoms, 75 k-points): 35 s on 16 vCPUs (AMD EPYC).", "r²SCAN+rVV10 single point (78 atoms, 75 k-points): 12 s on 16 vCPUs (AMD EPYC).", "Together these used 13 vCPU-minutes."]}}